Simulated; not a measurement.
{"formula": "LuPaO4", "space_group": "P4/mmm", "property": "electric field gradients and quadrupole couplings", "method": {"name": "r²SCAN", "program": "dft", "known_error": "In our tests on 74 crystals, 83 quadrupole couplings of various elements lay typically 10% from the measured ones, and within 25% four times in five, though small ones can be far off."}, "notes": ["The gradients are for atoms at rest. Vzz is the tensor's principal value of largest size. A coupling is the size of eQVzz/h, for the isotope's tabulated quadrupole moment Q (Stone, IAEA, INDC(NDS)-0833, 2021). The gradients are calculated with harder PAW data than usual, which can change the gradients at elements other than Pa by about a tenth.", "Spin–orbit coupling is left out, which can move the gradients at and beside Lu and Pa. In our tests it moved some heavy elements' by next to nothing, and Bi's in Bi₂Se₃ by over half.", "The remaining notes are on the crystal's structure and ground state.", "Few compounds of Pa have been made, so a missing competing phase is likelier than usual.", "Where empty 5f levels set the gap, that in r²SCAN can be far narrower than a hybrid functional's, and we haven't tested it against measurement.", "With spin–orbit coupling a gap in r²SCAN is usually too narrow, so it needn't be nearer the real one than the gap without."], "caution": "Some of these results are doubtful; see the notes after them.", "structure": {"cell": {"a": 3.768, "c": 5.298}, "sites": [["Lu", "1a", 0, 0, 0], ["Pa", "1d", 0.5, 0.5, 0.5], ["O", "4i", 0, 0.5, 0.2556]], "relaxed_in": "r²SCAN", "starting_structure": "a calculated one from the Materials Project"}, "values": {"sites": {"Lu": {"Vzz_1e21_V_per_m2": -0.031, "asymmetry": 0.0, "isotope": "175Lu", "quadrupole_coupling_size_MHz": 2.6, "highest_NQR_line_MHz": 0.558}, "Pa": {"Vzz_1e21_V_per_m2": 6.0, "asymmetry": 0.0, "Vzz_axis": "along c"}, "O": {"Vzz_1e21_V_per_m2": -0.9, "asymmetry": 0.9, "isotope": "17O", "quadrupole_coupling_size_MHz": 0.557, "highest_NQR_line_MHz": 0.15}}}, "ground_state": {"method": "r²SCAN", "program": "dft", "energy_above_hull_meV_per_atom": 0, "magnetic_order": "none"}, "notes_on_the_results": {"notes": ["Where the asymmetry is near 1, Vzz's sign and axis say little."]}, "run_times": {"this_property": ["r²SCAN single point with electric field gradients (6 atoms, 490 k-points, 800 eV cutoff): 42 s on 4 vCPUs (Intel Xeon)."]}}